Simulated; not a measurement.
{"material": "amorphous Ge₄₄Se₅₆", "family": "infrared chalcogenide glasses", "design": {"base": "Se", "second": "Ge", "second_percent": 44, "third": null, "third_percent": 0, "fourth": null, "fourth_percent": 0}, "nominal_atomic_percent": {"Ge": 44.0, "Se": 56.0}, "method": "One cell of this glass, which learned potentials quenched from the melt and DFT then relaxed. One cell's values scatter about the glass's. The melts were cooled under a load, which was chosen to bring six trial glasses near their measured densities. So fast a quench leaves more disorder than a real glass has, and the composition may really crystallise or unmix. VASP then calculated the cells in r²SCAN+rVV10 at one k-point, without spin. A cell counts as relaxed if no force is over 0.15 eV/Å. A learned potential proposes how the ions follow a strain or a field, and directions in which it slides are pinned. That can leave one cell's modulus a fifth too high. The moduli are Voigt's averages, an upper bound. Neighbours are counted within 0.4 Å of the sum of their covalent radii but not across four-membered rings, and their means are over the atoms. The mean bond length averages each kind of bond's median. The formation energy is from the elements' crystals and molecules, whose runs had their own cutoff and k-meshes, with no correction. The electrons' responses are plain r²SCAN's. The spectrum is of independent electrons on a finer mesh, with the empty bands raised by HSE06's shift. Tauc's line is fitted where α is 100,000 to 400,000 per cm. The index is at 1550 nm, from that spectrum alone. The index leaves out the defects' absorption, below the Tauc gap or under 0.25 eV in r²SCAN. A nearly gapless cell's index can be a fifth from the others'.", "check_against_measurements": {"summary": "Against measurements on chalcogenide films and glasses, this method's mean error, and its root-mean-square error in a change, were: density 3% low and 4% (32 cases, and 1 with no value); Young's modulus 14% low and 20% (32 cases); index 7% high and 11% (18 cases); dielectric constant κ 4% high and 24% (8 cases, and 2 with no value); Tauc gap 22% low and 29% (27 cases). Over amorphous materials of all sorts, they were 1% high and 2% for 50 bond lengths, and 1% high and 13% for 53 coordination numbers. Between like materials the Tauc gap did no better than predicting no change. There were too few cases to judge dielectric constant κ. No formation energy or thermal conductivity was compared.", "properties": {"density": {"bar": "met", "least_change_taken_as_resolved": "10%"}, "Young's modulus": {"bar": "missed, with an error in a change of 20%, against a bar of 13% and 44% for predicting no change", "least_change_taken_as_resolved": "22%"}, "refractive index": {"bar": "missed, with an error in a change of 11%, against a bar of 3.5% and 22% for predicting no change", "least_change_taken_as_resolved": "13%"}, "mean bond length": {"bar": "missed, with an error in a change of 2.7% among films, against a bar of 2% and 22% for predicting no change", "least_change_taken_as_resolved": "4%"}, "mean coordination number": {"bar": "missed, with an error in a change of 13% (15% among films), against a bar of 10% and 69% for predicting no change", "least_change_taken_as_resolved": "17%"}}, "failed": {"Tauc gap, between like materials": "an error in a change of 29%, against a bar of 9% and 24% for predicting no change"}}, "atoms_in_the_cell": {"Ge": 44, "Se": 56}, "density_g_per_cm3": 4.629, "youngs_modulus_gpa": 22.891, "mean_coordination": 2.86, "mean_bond_length_angstrom": 2.45, "formation_energy_ev_per_atom": -0.162, "static_dielectric_constant": 14.605, "refractive_index": 3.024, "tauc_gap_ev": 1.147, "bulk_modulus_gpa": 17.342, "shear_modulus_gpa": 8.942, "electronic_dielectric_constant": 8.493, "hse06_gap_between_levels_at_gamma_ev": 1.309, "failures": [], "structure_from_the_learned_potential": {"cubic_cell_side_angstrom": 14.006, "positions_angstrom": {"Ge": [[12.934, 13.893, 10.966], [11.209, 1.287, 4.47], [0.084, 4.802, 2.922], [0.743, 11.746, 13.996], [6.397, 9.08, 12.055], [5.443, 1.972, 11.577], [8.0, 7.677, 0.79], [9.507, 13.897, 10.277], [8.805, 2.368, 5.031], [6.404, 3.175, 2.266], [0.783, 9.843, 9.571], [3.993, 5.457, 3.754], [8.36, 13.908, 1.835], [10.634, 11.692, 3.001], [5.32, 3.945, 8.559], [7.278, 1.07, 7.922], [5.945, 0.243, 9.83], [11.42, 9.546, 1.421], [11.974, 1.874, 12.198], [6.246, 7.438, 7.306], [3.682, 9.641, 13.859], [6.268, 9.399, 8.843], [6.27, 0.177, 0.436], [0.191, 13.159, 3.842], [1.905, 3.832, 11.451], [11.247, 6.012, 2.566], [0.491, 6.09, 9.187], [6.465, 9.567, 2.087], [12.043, 4.433, 5.727], [13.519, 8.078, 0.742], [7.891, 6.555, 10.01], [2.598, 6.25, 0.197], [2.364, 0.604, 10.37], [13.043, 2.996, 8.9], [4.745, 12.749, 12.872], [12.128, 7.008, 9.418], [13.53, 8.85, 6.277], [3.003, 2.884, 1.427], [2.691, 11.736, 4.871], [4.634, 1.926, 5.293], [5.306, 10.406, 5.831], [10.598, 6.641, 13.045], [11.322, 10.296, 8.683], [11.891, 1.11, 2.005]], "Se": [[6.079, 8.296, 5.098], [0.907, 12.659, 11.434], [3.081, 10.32, 6.712], [6.533, 6.931, 12.951], [10.658, 13.267, 0.96], [8.194, 9.136, 10.286], [6.76, 11.283, 7.495], [4.604, 9.497, 10.558], [1.001, 4.029, 8.083], [0.933, 10.936, 3.435], [13.162, 0.629, 8.677], [4.247, 8.581, 1.944], [1.286, 7.887, 7.854], [11.415, 7.961, 7.323], [9.815, 8.855, 13.413], [4.434, 5.951, 7.64], [1.17, 6.993, 2.23], [9.46, 0.068, 7.926], [5.97, 3.994, 4.666], [13.609, 6.042, 5.099], [8.398, 6.609, 7.557], [10.238, 5.894, 10.739], [12.498, 9.077, 10.623], [2.219, 3.628, 3.763], [12.001, 13.01, 4.863], [1.294, 4.136, 13.92], [5.188, 1.005, 2.442], [11.14, 12.339, 11.049], [7.51, 12.862, 11.04], [11.159, 4.11, 7.934], [6.758, 10.673, 13.785], [13.121, 3.719, 11.183], [3.496, 1.071, 12.647], [0.22, 0.509, 1.908], [11.802, 2.836, 0.378], [3.987, 2.222, 7.769], [13.176, 2.382, 5.267], [3.169, 12.021, 0.689], [1.781, 13.85, 5.449], [9.301, 5.479, 0.738], [8.366, 12.412, 3.659], [4.905, 11.826, 3.982], [4.942, 4.203, 10.938], [7.033, 2.187, 13.318], [1.858, 6.302, 11.062], [8.803, 2.181, 2.521], [1.095, 9.315, 13.311], [4.527, 4.962, 1.288], [4.016, 12.96, 9.51], [9.879, 2.091, 11.12], [6.719, 0.516, 5.715], [12.891, 6.297, 13.203], [10.412, 8.226, 3.176], [13.548, 11.078, 7.759], [7.624, 3.425, 8.222], [10.053, 4.843, 4.495]]}}, "structure_relaxed_by_dft": {"cubic_cell_side_angstrom": 13.981, "positions_angstrom": {"Ge": [[12.842, 13.835, 11.005], [11.166, 1.066, 4.545], [13.954, 4.745, 2.869], [0.574, 11.835, 13.972], [6.359, 9.114, 12.136], [5.363, 1.992, 11.497], [7.786, 7.669, 0.993], [9.472, 13.775, 10.379], [8.795, 2.25, 5.053], [6.4, 3.193, 2.247], [1.108, 9.703, 9.321], [3.913, 5.449, 3.816], [8.397, 13.76, 1.639], [11.16, 11.825, 2.45], [5.367, 3.962, 8.498], [7.286, 1.028, 7.937], [5.898, 0.218, 9.8], [11.19, 9.406, 1.49], [11.943, 1.86, 12.247], [6.496, 7.402, 7.362], [3.422, 9.593, 13.882], [6.399, 9.367, 8.909], [6.17, 0.173, 0.417], [0.23, 13.116, 4.005], [1.852, 3.985, 11.25], [11.189, 6.121, 2.785], [0.231, 6.194, 9.008], [6.213, 9.597, 2.215], [11.95, 4.371, 5.74], [13.272, 8.045, 0.759], [7.61, 6.493, 10.271], [2.614, 6.432, 0.206], [2.291, 0.562, 10.222], [13.004, 2.988, 8.902], [4.623, 12.703, 12.837], [11.773, 7.052, 9.256], [13.826, 8.873, 5.999], [3.009, 2.961, 1.273], [2.904, 11.74, 4.811], [4.706, 1.898, 5.261], [5.575, 10.363, 5.811], [10.262, 6.462, 13.19], [11.723, 10.362, 8.325], [11.806, 1.076, 2.002]], "Se": [[6.48, 8.267, 5.128], [0.861, 12.621, 11.424], [3.322, 10.266, 6.608], [6.382, 6.952, 13.055], [10.618, 13.457, 0.495], [8.23, 9.088, 10.491], [6.967, 11.24, 7.542], [4.635, 9.517, 10.554], [0.973, 4.016, 8.086], [1.098, 10.957, 3.433], [13.028, 0.613, 8.723], [3.956, 8.691, 2.102], [1.44, 7.752, 7.629], [11.634, 8.142, 6.981], [9.64, 8.777, 13.547], [4.582, 5.986, 7.552], [0.978, 7.04, 2.21], [9.441, 0.01, 8.018], [5.977, 4.013, 4.657], [13.469, 6.019, 5.008], [8.601, 6.584, 7.87], [9.609, 5.385, 11.232], [12.776, 9.158, 10.321], [2.143, 3.611, 3.637], [12.16, 12.917, 5.207], [1.387, 4.296, 13.776], [5.149, 1.009, 2.434], [11.122, 12.199, 11.037], [7.418, 12.816, 11.094], [11.109, 4.088, 7.948], [6.586, 10.711, 13.905], [13.012, 3.724, 11.172], [3.376, 1.079, 12.481], [0.167, 0.446, 2.025], [12.064, 2.887, 0.43], [4.022, 2.238, 7.712], [13.084, 2.354, 5.234], [3.017, 12.084, 0.682], [2.021, 13.859, 5.394], [9.111, 5.509, 1.119], [8.784, 12.005, 3.2], [5.165, 11.848, 3.968], [4.919, 4.24, 10.866], [6.879, 2.235, 13.295], [1.62, 6.418, 10.963], [8.764, 2.042, 2.54], [0.859, 9.351, 13.343], [4.492, 5.124, 1.338], [3.981, 12.92, 9.36], [9.779, 1.967, 11.281], [6.837, 0.452, 5.685], [12.62, 6.359, 13.148], [10.344, 8.347, 3.425], [0.045, 11.094, 7.471], [7.67, 3.389, 8.232], [9.954, 4.82, 4.553]]}}, "run_times": ["melt and quench on a learned NEP in LAMMPS, and an anneal on PET-MAD-S 1.6, 6 runs (100 atoms): 723 to 1,231 s each on 4 vCPUs (AMD EPYC, Intel Xeon).", "r²SCAN+rVV10 relaxation in VASP, 6 runs (100 atoms): 414 to 1,139 s each on 16 vCPUs (AMD EPYC, Intel Xeon).", "r²SCAN response to a field in VASP, 4 runs (100 atoms): 1,394 to 2,604 s each on 16 vCPUs (AMD EPYC, Intel Xeon).", "r²SCAN+rVV10 force constants in VASP, 4 runs (100 atoms): 352 to 466 s each on 16 vCPUs (Intel Xeon).", "r²SCAN+rVV10 elastic constants in VASP, 6 runs (100 atoms): 584 to 890 s each on 16 vCPUs (AMD EPYC, Intel Xeon).", "HSE06 levels in VASP, 4 runs (100 atoms): 144 to 190 s each on 16 vCPUs (AMD EPYC, Intel Xeon).", "r²SCAN optical spectrum in VASP, 4 runs (100 atoms): 378 to 600 s each on 16 vCPUs (AMD EPYC, Intel Xeon)."]}